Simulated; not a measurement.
{"conductor": "OsAl (CsCl type)", "space_group": "Pm-3m (221)", "shape": "a free-standing (100) film with both faces ending in Al", "atoms_in_the_bare_cut's_repeat": "Al11Os10", "nominal_thickness_nm_at_r²SCAN's_lattice": 3.15, "series": ["The (100) films of OsAl (CsCl type) with both faces ending in Al", "Conductors' bare films of about 3 nm in thickness"], "about": "The ballistic conductance counts the channels that are open along the current, with the atoms at rest. It's the most that this perfect periodic structure could pass, with ideal contacts, and isn't a resistivity: a real line conducts far less once it's longer than a mean free path, and roughness can scatter its surface's states most.", "method": "Plane-wave PAW DFT in VASP, in r²SCAN, PBEsol, RPBE and PBEsol+SOC, at 450 eV, with the datasets Al and Os, about 15 Å of vacuum and no dipole correction. The structure is r²SCAN's, and in PBEsol and RPBE it's scaled evenly to that method's own bulk volume, without being relaxed again. PBEsol+SOC adds spin–orbit coupling to PBEsol's converged potential, without further self-consistency. The self-consistent run, which gives the work function, has a Gaussian smearing of 0.06 eV, and k-points that span 60 Å or more. In its fixed potential we took the bands and their slopes at 120 k-points in r²SCAN. Our own script then continued each level linearly across its cell of that mesh, found the chemical potential at 300 K, and averaged the number of open channels over the electrons' energies. The bulk's values are calculated likewise, along the same direction. The nominal thickness is that of a layer that holds the conductor's atoms at the bulk's mean volume for an atom. The excess energy is at 0 K, over as much of the bulk crystal as its atoms make, with the rest as Al metal. That is a lower bound, as the conductor may form a richer compound before it can stand beside that element. 1 fΩ m² is 10⁻¹⁵ Ω m², and one quantum is 77.5 µS.", "structure_found_by": "It's a flat cut through the crystal. It keeps r²SCAN's bulk lattice along its plane, in the shortest repeat. PBEsol relaxed all its atoms, both as cut and from a shaken start with no symmetry. The shaken one ended no lower, to within 7 meV, so r²SCAN then relaxed the other. Longer repeats and other packings weren't searched, so it needn't be the lowest form, and a real film might reconstruct or break up. r²SCAN's relaxation has 0.1 eV of smearing, and k-points that span 40 Å or more. With those it also tried a start with parallel moments and one with mixed signs. No moment of 0.1 μB stayed that lowers the cell by 3 meV, so the final runs start with no spin.", "tests": "Our sums gave free electrons' exact conductance within 1% in one, two and three dimensions, but they can miscount at a node or a small gap, usually upwards, unless the mesh there is very fine. Several metals' bulk conductances are within about 1% of those that a second code, our DFT code, gave by another method, and CoSi's and CuAl2's within 3%. A finer mesh moved most tested bulks' by at most about 1%. In seven films, of Cu, Ru, Mo, NiAl, MoP, CoSi and NbAs, a cutoff of 600 eV, 5 Å more vacuum, denser k-points or a finer mesh for the bands moved r²SCAN's conductance by at most 1.1%, its excess energy by 0.4% and its work function by 0.03 eV (0.7%). ", "lab_check": "The conductance hasn't been checked against measurements. The work functions missed our check, on 24 clean faces of ten elements, in films of 1.5 nm or more, against Derry, Kern and Worth's recommended values (as arXiv:1902.07811 quotes them). On average r²SCAN's were 0.28 eV (5.9%) off, PBEsol's 0.20 eV (4.2%) and RPBE's 0.41 eV (8.7%), mostly too low, where our mark was 5%. Their changes between faces were 38 to 43% off, against a mark of 35%, though about 89% had the right sign.", "results": {"r²SCAN": {"ballistic_conductance_along": {"[010]": {"in_quanta_of_2e2_over_h_per_nm_of_width": 45.4, "per_area_of_the_cross_section_per_fOhm_m2": 1.12, "the_bulk's_per_fOhm_m2": 1.26, "over_the_bulk's": 0.888, "quanta_with_the_chemical_potential_shifted_by_eV": {"-0.2": 50.4, "-0.1": 47.9, "+0.1": 42.1, "+0.2": 37.2}, "conductivity_over_the_bulk's_if_all_states_had_one_lifetime": 0.808}, "[011]": {"in_quanta_of_2e2_over_h_per_nm_of_width": 47.0, "per_area_of_the_cross_section_per_fOhm_m2": 1.16, "the_bulk's_per_fOhm_m2": 1.36, "over_the_bulk's": 0.851, "quanta_with_the_chemical_potential_shifted_by_eV": {"-0.2": 51.6, "-0.1": 49.4, "+0.1": 43.7, "+0.2": 38.3}, "conductivity_over_the_bulk's_if_all_states_had_one_lifetime": 0.808}}, "density_of_states_at_the_chemical_potential_per_eV_and_atom_of_the_conductor": 0.568, "the_bulk's_density_of_states": 0.623, "work_function_eV": 3.05, "excess_energy_eV_per_atom": 0.048, "excess_energy_per_nominal_surface_J_m2": 0.89}, "PBEsol": {"lengths_scaled_by": 0.9991, "ballistic_conductance_along": {"[010]": {"in_quanta_of_2e2_over_h_per_nm_of_width": 45.9, "per_area_of_the_cross_section_per_fOhm_m2": 1.13, "the_bulk's_per_fOhm_m2": 1.27, "over_the_bulk's": 0.894, "quanta_with_the_chemical_potential_shifted_by_eV": {"-0.2": 51.2, "-0.1": 47.9, "+0.1": 41.8, "+0.2": 37.9}, "conductivity_over_the_bulk's_if_all_states_had_one_lifetime": 0.817}, "[011]": {"in_quanta_of_2e2_over_h_per_nm_of_width": 47.6, "per_area_of_the_cross_section_per_fOhm_m2": 1.17, "the_bulk's_per_fOhm_m2": 1.37, "over_the_bulk's": 0.856, "quanta_with_the_chemical_potential_shifted_by_eV": {"-0.2": 52.6, "-0.1": 49.7, "+0.1": 43.2, "+0.2": 39.1}, "conductivity_over_the_bulk's_if_all_states_had_one_lifetime": 0.817}}, "density_of_states_at_the_chemical_potential_per_eV_and_atom_of_the_conductor": 0.593, "the_bulk's_density_of_states": 0.643, "work_function_eV": 3.13, "excess_energy_eV_per_atom": 0.057, "excess_energy_per_nominal_surface_J_m2": 1.08}, "RPBE": {"lengths_scaled_by": 1.0117, "ballistic_conductance_along": {"[010]": {"in_quanta_of_2e2_over_h_per_nm_of_width": 45.2, "per_area_of_the_cross_section_per_fOhm_m2": 1.1, "the_bulk's_per_fOhm_m2": 1.23, "over_the_bulk's": 0.892, "quanta_with_the_chemical_potential_shifted_by_eV": {"-0.2": 50.7, "-0.1": 47.4, "+0.1": 41.0, "+0.2": 36.5}, "conductivity_over_the_bulk's_if_all_states_had_one_lifetime": 0.814}, "[011]": {"in_quanta_of_2e2_over_h_per_nm_of_width": 46.7, "per_area_of_the_cross_section_per_fOhm_m2": 1.14, "the_bulk's_per_fOhm_m2": 1.33, "over_the_bulk's": 0.854, "quanta_with_the_chemical_potential_shifted_by_eV": {"-0.2": 52.1, "-0.1": 49.0, "+0.1": 42.4, "+0.2": 37.6}, "conductivity_over_the_bulk's_if_all_states_had_one_lifetime": 0.814}}, "density_of_states_at_the_chemical_potential_per_eV_and_atom_of_the_conductor": 0.628, "the_bulk's_density_of_states": 0.683, "work_function_eV": 3.01, "excess_energy_eV_per_atom": 0.045, "excess_energy_per_nominal_surface_J_m2": 0.82}, "PBEsol+SOC": {"lengths_scaled_by": 0.9991, "ballistic_conductance_along": {"[010]": {"in_quanta_of_2e2_over_h_per_nm_of_width": 41.7, "per_area_of_the_cross_section_per_fOhm_m2": 1.03, "the_bulk's_per_fOhm_m2": 1.21, "over_the_bulk's": 0.847, "quanta_with_the_chemical_potential_shifted_by_eV": {"-0.2": 48.0, "-0.1": 45.2, "+0.1": 39.4, "+0.2": 36.5}, "conductivity_over_the_bulk's_if_all_states_had_one_lifetime": 0.782}, "[011]": {"in_quanta_of_2e2_over_h_per_nm_of_width": 41.4, "per_area_of_the_cross_section_per_fOhm_m2": 1.02, "the_bulk's_per_fOhm_m2": 1.25, "over_the_bulk's": 0.816, "quanta_with_the_chemical_potential_shifted_by_eV": {"-0.2": 47.1, "-0.1": 44.6, "+0.1": 39.2, "+0.2": 36.3}, "conductivity_over_the_bulk's_if_all_states_had_one_lifetime": 0.782}}, "density_of_states_at_the_chemical_potential_per_eV_and_atom_of_the_conductor": 0.541, "the_bulk's_density_of_states": 0.63}}, "agreement_on_the_conductance_per_area": {"[010]": {"range_across_methods_as_percent_of_their_mean": 10, "it_is": "below the bulk's in every method"}, "[011]": {"range_across_methods_as_percent_of_their_mean": 14, "it_is": "below the bulk's in every method"}}, "inside_the_film": {"about": "In r²SCAN. The shares of the conductance along [010] weigh each state by its projections on the atoms' spheres, which favour d orbitals.", "layers": 21, "spacings_of_the_top_layers_in_the_bulk_and_here_A": [[1.499, 1.256], [1.499, 1.557], [1.499, 1.499]], "percent_of_the_conductance_by_layer_from_the_top": [["Al", 0.3], ["Os", 6.1], ["Al", 0.2], ["Os", 10.3], ["Al", 0.3], ["Os", 10.9], ["Al", 0.3], ["Os", 10.5], ["Al", 0.3], ["Os", 10.7], ["Al", 0.3], ["Os", 10.7], ["Al", 0.3], ["Os", 10.5], ["Al", 0.3], ["Os", 10.9], ["Al", 0.3], ["Os", 10.3], ["Al", 0.2], ["Os", 6.1], ["Al", 0.3]], "surface_states": {"about": "States with over three quarters of their weight within 5 Å of the outermost atoms. We haven't tested which of them are topological.", "percent_of_the_conductance": 2, "percent_of_the_atoms_that_lie_there": 38}}, "structure_in_r²SCAN": {"repeat_A": [[2.9976, 0.0, 0.0], [0.0, 2.9976, 0.0]], "currents'_directions": {"[010]": [1.0, 0.0, 0.0], "[011]": [0.707, 0.707, 0.0]}, "atoms_A": [["Al", 0.0, 0.0, 7.697], ["Os", 1.499, 1.499, 8.953], ["Al", 0.0, 0.0, 10.51], ["Os", 1.499, 1.499, 12.009], ["Al", 0.0, 0.0, 13.502], ["Os", 1.499, 1.499, 15.002], ["Al", 0.0, 0.0, 16.502], ["Os", 1.499, 1.499, 17.997], ["Al", 0.0, 0.0, 19.5], ["Os", 1.499, 1.499, 20.999], ["Al", 0.0, 0.0, 22.5], ["Os", 1.499, 1.499, 24.001], ["Al", 0.0, 0.0, 25.5], ["Os", 1.499, 1.499, 27.003], ["Al", 0.0, 0.0, 28.498], ["Os", 1.499, 1.499, 29.998], ["Al", 0.0, 0.0, 31.498], ["Os", 1.499, 1.499, 32.991], ["Al", 0.0, 0.0, 34.49], ["Os", 1.499, 1.499, 36.047], ["Al", 0.0, 0.0, 37.303]]}, "run_times": ["r²SCAN relaxation of a bulk crystal, in VASP, 3 runs (1 to 2 atoms): 12 to 28 s each on 16 vCPUs (AMD EPYC).", "r²SCAN bands of a bulk crystal, in VASP (2 atoms): 427 s on 16 vCPUs (AMD EPYC).", "PBEsol relaxation of a bulk crystal, in VASP, 4 runs (1 to 2 atoms): 6 to 10 s each on 16 vCPUs (AMD EPYC, Intel Xeon).", "PBEsol bands of a bulk crystal, in VASP (2 atoms): 176 s on 16 vCPUs (AMD EPYC).", "RPBE relaxation of a bulk crystal, in VASP, 4 runs (1 to 2 atoms): 6 to 12 s each on 16 vCPUs (AMD EPYC).", "RPBE bands of a bulk crystal, in VASP (2 atoms): 134 s on 16 vCPUs (Intel Xeon).", "PBEsol bands with spin–orbit coupling of a bulk crystal, in VASP (2 atoms): 697 s on 16 vCPUs (AMD EPYC).", "PBEsol relaxation of a film, in VASP, 2 runs (21 atoms): 854 to 2,792 s each on 16 vCPUs (AMD EPYC, Intel Xeon).", "r²SCAN relaxation of a film, in VASP (21 atoms): 2,874 s on 16 vCPUs (AMD EPYC).", "r²SCAN single point of a film, in VASP, 2 runs (21 atoms): 2,026 to 2,598 s each on 16 vCPUs (AMD EPYC).", "r²SCAN bands of a film, in VASP (21 atoms): 1,863 s on 16 vCPUs (Intel Xeon).", "r²SCAN single point of a bulk crystal, in VASP, 2 runs (1 to 2 atoms): 20 to 60 s each on 16 vCPUs (AMD EPYC).", "PBEsol bands of a film, in VASP (21 atoms): 1,605 s on 16 vCPUs (AMD EPYC).", "PBEsol single point of a bulk crystal, in VASP, 2 runs (1 to 2 atoms): 5 to 34 s each on 16 vCPUs (AMD EPYC, Intel Xeon).", "RPBE bands of a film, in VASP (21 atoms): 878 s on 16 vCPUs (AMD EPYC).", "RPBE single point of a bulk crystal, in VASP, 2 runs (1 to 2 atoms): 24 to 37 s each on 16 vCPUs (AMD EPYC).", "PBEsol bands with spin–orbit coupling of a film, in VASP (21 atoms): 3,010 s on 16 vCPUs (Intel Xeon)."]}